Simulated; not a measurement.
{"formula": "Ba3Sr4Mg2", "space_group": "C2/m", "property": "orbital make-up of the electronic states", "method": {"name": "r²SCAN, with Löwdin's projections of the states", "program": "our DFT code", "known_error": "In our tests on 61 crystals, our DFT code and VASP agreed within 0.05 eV on a centre and 1 point on a share nine times in ten, but another choice of orbitals often changes a share by 10 to 60% of itself, and typically moves a centre by 0.1 eV, or by 0.3 for an early metal's d and 0.7 for a metal's p."}, "notes": ["Our DFT code projects the states on free atoms' orbitals, made orthogonal by Löwdin's method, and our own script averages over energy, so counts and shares are approximate."], "caution": "Some of these results are doubtful; see the notes after them.", "values": {"filled_shells": null, "shares_at_the_fermi_level_percent": null}, "structure": {"cell": {"a": 15.573, "b": 6.35, "c": 9.636, "beta": 105.35}, "sites": [["Ba", "2a", 0, 0, 0], ["Ba", "4i", 0.4113, 0, 0.6508], ["Sr", "4i", 0.1388, 0, 0.6402], ["Sr", "4i", 0.3307, 0, 0.0372], ["Mg", "4i", 0.2172, 0, 0.3082]], "relaxed_in": "r²SCAN", "starting_structure": "a calculated one from the Alexandria database"}, "ground_state": {"method": "r²SCAN", "program": "our DFT code", "energy_above_hull_meV_per_atom": 51, "magnetic_order": "ferromagnetic", "kind_of_order_is_decided_in_this_method": false}, "notes_on_the_results": {"notes": ["A run for this analysis departs from the ground state's: a moment differs by 0.37 μB. So one of the two isn't converged, or they are in different states. For that reason its figures, which follow, don't count as the crystal's values. Filled states per atom, of the shells that this analysis covers, with their centre, and in brackets their mean energies around the 10% and the 90% mark: Ba 5p, 6.0 electrons at −14.56 eV (−14.68 to −14.49). Energies are from the Fermi level, and states are counted down to −17 eV. A shell may have gaps between its marks, and a little weight in a distant band can pull either one far out.", "A run for this analysis departs from the ground state's: a moment differs by 0.37 μB. So one of the two isn't converged, or they are in different states. For that reason its figures, which follow, don't count as the crystal's values. States at the Fermi level, per eV and per atom of each element: Ba 5d 1.132 and Sr 4d 0.819. So the states there are 40% Ba 5d, 39% Sr 4d and 21% in other orbitals. The d shells of Ba and Sr are wide enough to take in part of their neighbours' states, so their shares can be too high. All the states, of both spins, per eV and atom: 0.940 at the Fermi level. Below it they average 1.277 over 0.3 eV and 0.803 over 1.5 eV, and above it 1.321 and 1.330. Within 1.5 eV of the Fermi level, and averaged over about 0.1 eV, that density is highest (1.59) at +1.10 eV. It is lowest (0.35) at −1.35 eV.", "The remaining notes are on the crystal's structure and ground state.", "The magnetic order is undecided, since a rougher run with opposed spins, which are slight within the atomic spheres, ended near or below parallel spins and wasn't followed up. DFT often gives a metal weak moments that the real one lacks, so this one's may not be real."]}, "run_times": {"this_property": ["Our DFT code, r²SCAN single point with density of states, 8 runs (9 atoms, 847-point k-mesh for the density of states, spin-polarised): from 4.5 min (144 k-points) to 12 min (486 k-points) on 16 vCPUs (AMD EPYC), summing to 68 min.", "Of these, the runs added for the analysis of the shells (methods run: r²SCAN) used 8.9 vCPU-hours.", "Of these, the runs added for the analysis of the Fermi level (methods run: r²SCAN) used 9.2 vCPU-hours.", "A calculation may also rest on runs that weren't added for it."]}}